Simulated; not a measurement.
{"formula": "Mn2Fe3Nb(PO4)6", "space_group": "R3", "property": "magnetic ground state among collinear orders", "method": {"name": "r²SCAN+U (U = 1.7 eV on Mn and 2.5 eV on Fe)", "program": "dft", "known_error": "On oxides and halides with a U in our tests, it told rightly whether a magnet has a net moment or is an antiferromagnet in 158 of 184, missed measured ordered moments by 0.3 μB on average, and gave an order to 10 of 11 that really have none. Its competing phases and elements may have used any of our builds. Put on one zero, their energies agreed within 0.13 meV per atom in nine of ten, but about one magnetic run in fifty ended in another state."}, "notes": ["The moments are spins alone, and a site's is that within a sphere whose radius is about 0.4 of its atom's shortest bond.", "A label such as Mn1 counts that element's sites, in the structure's order.", "In our tests on oxides, the gap in r²SCAN with a U missed measured ones by 0.5 eV on average, and was about as often too wide as too narrow."], "caution": "Some of these results are doubtful; see the notes after them.", "structure": {"cell": {"a": 8.616, "c": 21.07}, "sites": [["Mn", "3a", 0, 0, -0.0003], ["Mn", "3a", 0, 0, 0.4959], ["Fe", "3a", 0, 0, 0.1423], ["Fe", "3a", 0, 0, 0.3503], ["Fe", "3a", 0, 0, 0.6398], ["Nb", "3a", 0, 0, 0.8508], ["P", "9b", 0.0035, 0.7105, 0.2457], ["P", "9b", 0.0362, 0.369, 0.4093], ["O", "9b", 0.0073, 0.1917, 0.8026], ["O", "9b", 0.0116, 0.8307, 0.9154], ["O", "9b", 0.0249, 0.1877, 0.4189], ["O", "9b", 0.1394, 0.6729, 0.9729], ["O", "9b", 0.1378, 0.4693, 0.351], ["O", "9b", 0.1427, 0.6751, 0.8525], ["O", "9b", 0.166, 0.4839, 0.7403], ["O", "9b", 0.1695, 0.6893, 0.24]], "relaxed_in": "r²SCAN+U (U = 1.7 eV on Mn and 2.5 eV on Fe)", "starting_structure": "a calculated one from the Materials Project"}, "values": {"magnetic_order": "ferrimagnetic", "kind_of_order_is_decided_in_this_method": true, "net_moment_μB_per_formula_unit": 5.0, "magnetisation_T": 0.13, "site_moments_μB": {"Mn1": 4.3, "Mn2": -4.35, "Fe1": -4.0, "Fe2": 4.03, "Fe3": 4.03, "O3": 0.04, "O4": 0.08, "O5": 0.07, "O6": -0.08, "O8": 0.04}, "list_of_orders": [{"order": "the ground state's order (spins opposed in all of the Fe1–Mn1 pairs at 3.00 Å, all of the Fe3–Mn2 pairs at 3.03 Å, all of the Fe2–Mn2 pairs at 3.07 Å and none of the Fe2–Mn1 pairs at 4.99 Å)", "energy_meV_per_magnetic_atom": -15.4}, {"order": "spins opposed in none of the Fe1–Mn1 pairs at 3.00 Å, all of the Fe3–Mn2 pairs at 3.03 Å, all of the Fe2–Mn2 pairs at 3.07 Å and all of the Fe2–Mn1 pairs at 4.99 Å", "energy_meV_per_magnetic_atom": -14.3}, {"order": "spins opposed in all of the Fe1–Mn1 pairs at 3.00 Å, none of the Fe3–Mn2 pairs at 3.03 Å, all of the Fe2–Mn2 pairs at 3.07 Å and all of the Fe2–Mn1 pairs at 4.99 Å", "energy_meV_per_magnetic_atom": -12.0}, {"order": "Fe opposed to Mn (spins opposed in all of the Fe1–Mn1 pairs at 3.00 Å, all of the Fe3–Mn2 pairs at 3.03 Å, all of the Fe2–Mn2 pairs at 3.07 Å and all of the Fe2–Mn1 pairs at 4.99 Å)", "energy_meV_per_magnetic_atom": -7.9}, {"order": "parallel spins", "energy_meV_per_magnetic_atom": 0}]}, "ground_state": {"method": "r²SCAN+U", "program": "dft", "energy_above_hull_meV_per_atom": 7}, "notes_on_the_results": {"notes": ["By their coarse meshes of k-points, the list's energies can be several meV off.", "Spins are opposed in all of the Fe1–Mn1 pairs at 3.00 Å and in all of the Fe3–Mn2 pairs at 3.03 Å.", "This is the lowest state found from 39 collinear starts. The list's distances and energies, per Mn or Fe atom, are from rougher runs with fewer k-points, on the structure relaxed from parallel spins. With the full k-points, and relaxed only where that promised a gain, this state lies 15.4 meV per Mn or Fe atom below parallel spins. Relaxing this order promised next to no gain, so its structure is the one to which the parallel start relaxed. The list leaves out further states, from −11.8 up."]}}